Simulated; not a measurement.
{"formula": "ZrTiPdAu", "space_group": "P4mm", "property": "plasma frequency and Fermi velocity", "method": {"name": "r²SCAN", "program": "The DFT code and BoltzTraP2 26.3.1", "known_error": "In our tests on 28 metals, its plasma frequencies missed the measured ones by 13% in the median and were mostly too high, most of all in the magnets Fe and FeSn, at 1.7 and 2.6 times the measured."}, "notes": ["BoltzTraP2 interpolated the bands from 338 irreducible k-points. The sums over the Fermi surface are at 300 K, without spin–orbit coupling. The plasma frequency is Drude's, unscreened. All electrons are taken to have one mean free path λ, which isn't calculated. Correlations that make electrons heavier are left out.", "These are the figures of the magnetic order that is given, and can change much with that order."], "caution": "The crystal's structure or ground state is in some doubt; see the notes after the results.", "values": {"plasma_frequency_eV": 3.18, "rms_fermi_velocity_1e5_m_per_s": 3.71, "resistivity_times_mean_free_path_1e-16_ohm_m2": 19.2, "lowest_plasma_frequency_eV": 2.67, "highest_plasma_frequency_eV": 3.41, "resistivity_times_mean_free_path_along_best_axis_1e-16_ohm_m2": 17.0, "resistivity_times_mean_free_path_along_worst_axis_1e-16_ohm_m2": 26.0}, "structure": {"cell": {"a": 3.38, "c": 6.213}, "sites": [["Zr", "1a", 0, 0, 0], ["Ti", "1b", 0.5, 0.5, 0.2975], ["Pd", "1b", 0.5, 0.5, 0.7693], ["Au", "1a", 0, 0, 0.5083]], "relaxed_in": "r²SCAN", "starting_structure": "a calculated one from the Alexandria database"}, "ground_state": {"method": "r²SCAN", "program": "dft", "energy_above_hull_meV_per_atom": 81, "magnetic_order": "antiferromagnetic", "kind_of_order_is_decided_in_this_method": false}, "notes_on_the_results": {"notes": ["The plasma frequency is 3.41 eV in the ab plane and 2.67 along c, with a root mean square of 3.18. On their own k-mesh, these sums have 0.50 states per eV and atom at the Fermi level.", "The resistivity times λ is 17.0 × 10⁻¹⁶ Ω m² in the ab plane and 26.0 along c, with a harmonic mean of 19.2.", "The remaining notes are on the crystal's structure and ground state.", "The magnetic order is undecided, since the lowest states are too close to rank with confidence. Only some starts reach its moments, and DFT often gives such a metal moments that the real one lacks, so this one's may not be real."]}, "run_times": {"this_property": ["r²SCAN single point with band energies, 5 runs (8 atoms, 1,568 k-points, spin-polarised): from 33 s (bands at 153 k-points) to 65 s (bands at 320 k-points) on 16 vCPUs (AMD EPYC), summing to 3.6 min.", "BoltzTraP2, band interpolation and Boltzmann transport, 3 runs (8 atoms, 12 bands): from 5 s (153 irreducible k-points) to 7 s (60 irreducible k-points) on 4 vCPUs (AMD EPYC), summing to 18 s.", "Together these used 59 vCPU-minutes."]}}